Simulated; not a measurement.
{"formula": "Ba2Bi3", "space_group": "Pnna", "property": "electric field gradients and quadrupole couplings", "method": {"name": "r²SCAN+rVV10", "program": "dft", "known_error": "In our tests on 74 crystals, 83 quadrupole couplings of various elements lay typically 10% from the measured ones, and within 25% four times in five, though small ones can be far off."}, "notes": ["The gradients are for atoms at rest. Vzz is the tensor's principal value of largest size. A coupling is the size of eQVzz/h, for the isotope's tabulated quadrupole moment Q (Stone, IAEA, INDC(NDS)-0833, 2021, and for Bi arXiv:2503.19488). A site's number counts its element's sites in the structure's order. The gradients are calculated with harder PAW data than usual, which can change the gradients at elements other than Bi by about a tenth.", "Spin–orbit coupling is left out, which can move the gradients at and beside Bi. In our tests it moved some heavy elements' by next to nothing, and Bi's in Bi₂Se₃ by over half."], "caution": "Some of these results are doubtful; see the notes after them.", "values": {"sites": {"Ba1": {"Vzz_1e21_V_per_m2": -1.29, "asymmetry": 0.43, "isotope": "137Ba", "quadrupole_coupling_size_MHz": 7.38, "highest_NQR_line_MHz": 3.8}, "Ba2": {"Vzz_1e21_V_per_m2": 1.98, "asymmetry": 0.16, "isotope": "137Ba", "quadrupole_coupling_size_MHz": 11.3, "highest_NQR_line_MHz": 5.69}, "Bi1": {"Vzz_1e21_V_per_m2": 88.7, "asymmetry": 0.72, "Vzz_axis": "at 24° to its shortest bond (to Bi)", "isotope": "209Bi", "quadrupole_coupling_size_MHz": 905, "highest_NQR_line_MHz": 144}, "Bi2": {"Vzz_1e21_V_per_m2": -104, "asymmetry": 0.26, "Vzz_axis": "at 89° to its shortest bond (to Bi)", "isotope": "209Bi", "quadrupole_coupling_size_MHz": 1066, "highest_NQR_line_MHz": 177}}}, "structure": {"cell": {"a": 16.287, "b": 7.008, "c": 6.862}, "sites": [["Ba", "4c", 0.25, 0, 0.0483], ["Ba", "4d", 0.001, 0.25, 0.25], ["Bi", "4d", 0.4236, 0.25, 0.25], ["Bi", "8e", 0.1583, 0.05, 0.5659]], "relaxed_in": "r²SCAN+rVV10", "starting_structure": "a guess, made by putting other elements into another crystal's structure, and relaxing or resizing it with learned potentials"}, "ground_state": {"method": "r²SCAN+rVV10", "program": "dft", "energy_above_hull_meV_per_atom": 16, "magnetic_order": "none"}, "notes_on_the_results": {"notes": ["By Löwdin's projections, Bi1's p orbital along the axis of Vzz holds 0.92 electrons, and the two across it 1.33 each on average; Bi2's p orbital along the axis of Vzz holds 1.43 electrons, and the two across it 0.98 each on average. These counts move charge from anions to cations, so they compare only between sites with like neighbours, and to about 0.03 electron. In our tests such counts followed large changes of a gradient, but not always those of about 10%.", "At Ba1 and Ba2, a coarser mesh of k-points may change the gradient by up to a quarter, or by 0.04 × 10²¹ V/m² where it is small.", "The remaining notes are on the crystal's structure and ground state.", "The crystal lies 16 meV per atom above another structure of this formula, a measured one (COD 4311686) in space group Immm."]}, "run_times": {"this_property": ["r²SCAN+rVV10 single point with electric field gradients, 2 runs (20 atoms, 800 eV cutoff): 1.9 min (147 k-points) and 2.9 min (252 k-points) on 16 vCPUs (Intel Xeon).", "r²SCAN+rVV10 single point (20 atoms, 147 k-points): 70 s on 16 vCPUs (Intel Xeon).", "Together these used 96 vCPU-minutes."]}}